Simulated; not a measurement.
{"formula": "K2Mg2SbAs", "space_group": "P4mm", "property": "electric field gradients and quadrupole couplings", "method": {"name": "r²SCAN+rVV10", "program": "dft", "known_error": "In our tests on 74 crystals, 83 quadrupole couplings of various elements lay typically 10% from the measured ones, and within 25% four times in five, though small ones can be far off."}, "notes": ["The gradients are for atoms at rest. Vzz is the tensor's principal value of largest size. A coupling is the size of eQVzz/h, for the isotope's tabulated quadrupole moment Q (Stone, IAEA, INDC(NDS)-0833, 2021). A site's number counts its element's sites in the structure's order.", "Spin–orbit coupling is left out, which can move the gradients at and beside Sb. In our tests it moved some heavy elements' by next to nothing, and Bi's in Bi₂Se₃ by over half.", "The remaining notes are on the crystal's structure and ground state.", "The gap in r²SCAN+rVV10 is typically 20 to 30% too narrow, by our tests.", "With spin–orbit coupling a gap in r²SCAN+rVV10 is usually too narrow, so it needn't be nearer the real one than the gap without."], "values": {"sites": {"K1": {"Vzz_1e21_V_per_m2": 0.136, "asymmetry": 0.0, "isotope": "39K", "quadrupole_coupling_size_MHz": 0.198, "highest_NQR_line_MHz": 0.099}, "K2": {"Vzz_1e21_V_per_m2": 0.36, "asymmetry": 0.0, "isotope": "39K", "quadrupole_coupling_size_MHz": 0.53, "highest_NQR_line_MHz": 0.265}, "Mg": {"Vzz_1e21_V_per_m2": 0.42, "asymmetry": 0.72, "isotope": "25Mg", "quadrupole_coupling_size_MHz": 2.0, "highest_NQR_line_MHz": 0.555}, "Sb": {"Vzz_1e21_V_per_m2": 5.51, "asymmetry": 0.0, "isotope": "121Sb", "quadrupole_coupling_size_MHz": 72.3, "highest_NQR_line_MHz": 21.7}, "As": {"Vzz_1e21_V_per_m2": -1.42, "asymmetry": 0.0, "Vzz_axis": "along c", "isotope": "75As", "quadrupole_coupling_size_MHz": 10.7, "highest_NQR_line_MHz": 5.35}}}, "structure": {"cell": {"a": 4.663, "c": 7.961}, "sites": [["K", "1a", 0, 0, 0], ["K", "1b", 0.5, 0.5, 0.2871], ["Mg", "2c", 0.5, 0, 0.6594], ["Sb", "1a", 0, 0, 0.4486], ["As", "1b", 0.5, 0.5, 0.8415]], "relaxed_in": "r²SCAN+rVV10", "starting_structure": "a calculated one from the Open Quantum Materials Database"}, "ground_state": {"method": "r²SCAN+rVV10", "program": "dft", "energy_above_hull_meV_per_atom": 15, "magnetic_order": "none"}, "notes_on_the_results": {"notes": ["By Löwdin's projections, As's p orbital along the axis of Vzz holds 1.66 electrons, and the two across it 1.63 each on average. These counts move charge from anions to cations, so they compare only between sites with like neighbours, and to about 0.03 electron. In our tests an imbalance of under 0.2 electron followed the gradient poorly."]}, "run_times": {"this_property": ["r²SCAN+rVV10 single point with electric field gradients (6 atoms, 216 k-points): 7 s on 4 vCPUs (AMD EPYC).", "r²SCAN+rVV10 single point (6 atoms, 216 k-points): 19 s on 4 vCPUs (Intel Xeon).", "Together these used 1.7 vCPU-minutes."]}}